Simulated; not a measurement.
{"formula": "YCo2NiGa4", "space_group": "R-3m", "property": "magnetic ground state among collinear orders", "method": {"name": "r²SCAN", "program": "dft", "known_error": "On metals of V to Ni other than oxides and halides in our tests, it told rightly whether a magnet has a net moment or is an antiferromagnet in 82 of 96, made strong magnets' net moments 14% too large on average, and gave moments to 13 of 22 that have no magnetic order. Its competing phases and elements may have used any of our builds. Put on one zero, their energies agreed within 0.13 meV per atom in nine of ten, but about one magnetic run in fifty ended in another state."}, "notes": ["The moments are spins alone, and a site's is that within a sphere whose radius is about 0.4 of its atom's shortest bond.", "r²SCAN puts the magnetic metals Cr, Fe and Co too low in energy beside many of their compounds, so one that has been made can seem unstable, most of all where that element is among its competing phases.", "Plain r²SCAN's moments in the antiferromagnetic metals that we tested were about right where the measured ones are large, but 1 to 2 μB too high where those are about 2 μB or less. Plain r²SCAN also gives moments, small or large, to many metals that have no magnetic order."], "caution": "Some of these results are doubtful; see the notes after them.", "values": {"magnetic_order": "antiferromagnetic", "kind_of_order_is_decided_in_this_method": true, "net_moment_μB_per_formula_unit": 0.0, "site_moments_μB": {"Co": [1.26, -1.26], "Ni": [0.06, -0.06]}, "list_of_orders": [{"order": "the ground state's order (spins opposed in 2/3 of the Co–Co pairs at 4.04 Å, 2/3 at 4.06 Å, 2/3 at 5.69 Å and none at 5.73 Å)", "energy_meV_per_magnetic_atom": -50}, {"order": "spins opposed in 2/3 of the Co–Co pairs at 4.04 Å, 2/3 at 4.06 Å, 1/3 at 5.69 Å and none at 5.73 Å", "energy_meV_per_magnetic_atom": -43}, {"order": "spins opposed in 2/3 of the Co–Co pairs at 4.04 Å, 1/3 at 4.06 Å, 2/3 at 5.69 Å and all at 5.73 Å", "energy_meV_per_magnetic_atom": -4.2}, {"order": "parallel spins (1.0 μB on Co)", "energy_meV_per_magnetic_atom": 0}]}, "structure": {"cell": {"a": 4.044, "c": 25.611}, "sites": [["Y", "3a", 0, 0, 0], ["Co", "6c", 0, 0, 0.2309], ["Ni", "3b", 0, 0, 0.5], ["Ga", "6c", 0, 0, 0.1318], ["Ga", "6c", 0, 0, 0.4043]], "relaxed_in": "r²SCAN", "starting_structure": "a calculated one from the Alexandria database"}, "ground_state": {"method": "r²SCAN", "program": "dft", "energy_above_hull_meV_per_atom": 84}, "notes_on_the_results": {"notes": ["By their coarse meshes of k-points, the list's energies can be several meV off.", "Spins are opposed in 2/3 of the Co–Co pairs at 4.04 Å and in none at 5.71 Å. The spins form alternating (110) layers, 2.0 Å apart.", "This is the lowest state found from nine collinear starts. The list's distances and energies, per Co, are from rougher runs with fewer k-points, on the structure relaxed from parallel spins. With the two compared states relaxed and with the full k-points, this state lies 58 meV per Co below parallel spins. The list leaves out further states, from +10.8 up.", "In its magnetic order, a distortion strains the crystal by up to 0.6%, which is averaged out in the structure that is given."]}}